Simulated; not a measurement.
{"formula": "Ru3ZnAl4", "space_group": "P4/mmm", "property": "plasma frequency and Fermi velocity", "method": {"name": "r²SCAN", "program": "The DFT code and BoltzTraP2 26.3.1", "known_error": "In our tests on 28 metals, its plasma frequencies missed the measured ones by 13% in the median and were mostly too high, most of all in the magnets Fe and FeSn, at 1.7 and 2.6 times the measured."}, "notes": ["BoltzTraP2 interpolated the bands from 189 irreducible k-points. The sums over the Fermi surface are at 300 K, without spin–orbit coupling. The plasma frequency is Drude's, unscreened. All electrons are taken to have one mean free path λ, which isn't calculated. Correlations that make electrons heavier are left out."], "values": {"plasma_frequency_eV": 4.51, "rms_fermi_velocity_1e5_m_per_s": 6.23, "resistivity_times_mean_free_path_1e-16_ohm_m2": 15.8, "lowest_plasma_frequency_eV": 3.42, "highest_plasma_frequency_eV": 4.97, "resistivity_times_mean_free_path_along_best_axis_1e-16_ohm_m2": 13.4, "resistivity_times_mean_free_path_along_worst_axis_1e-16_ohm_m2": 24.5}, "structure": {"cell": {"a": 4.234, "c": 6.028}, "sites": [["Ru", "1a", 0, 0, 0], ["Ru", "1b", 0, 0, 0.5], ["Ru", "1c", 0.5, 0.5, 0], ["Zn", "1d", 0.5, 0.5, 0.5], ["Al", "4i", 0, 0.5, 0.2334]], "relaxed_in": "r²SCAN", "starting_structure": "a calculated one from the Alexandria database"}, "ground_state": {"method": "r²SCAN", "program": "dft", "energy_above_hull_meV_per_atom": 54, "magnetic_order": "none"}, "notes_on_the_results": {"notes": ["The plasma frequency is 4.97 eV in the ab plane and 3.42 along c, with a root mean square of 4.51. On their own k-mesh, these sums have 0.27 states per eV and atom at the Fermi level.", "The resistivity times λ is 13.4 × 10⁻¹⁶ Ω m² in the ab plane and 24.5 along c, with a harmonic mean of 15.8."]}, "run_times": {"this_property": ["r²SCAN single point with band energies, 2 runs (8 atoms, 392 k-points): 7 s (bands at 75 k-points) and 10 s (bands at 189 k-points) on 4 vCPUs (AMD EPYC).", "r²SCAN single point with band energies (8 atoms, 392 k-points, bands at 320 k-points): 7 s on 16 vCPUs (AMD EPYC).", "BoltzTraP2, band interpolation and Boltzmann transport, 2 runs (8 atoms, 6 bands): 9 s (75 irreducible k-points) and 10 s (189 irreducible k-points) on 4 vCPUs (AMD EPYC).", "Together these used 4.3 vCPU-minutes."]}}